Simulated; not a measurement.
{"film": "amorphous La₂O₃", "guest": "Pd", "method": "Plane-wave PAW DFT in our DFT code, at Γ, in fixed periodic cells with one added atom of the guest. Many starts were proposed by a learned potential, and r²SCAN found every structure here, with a cutoff of 330 eV, coarse grids and a held total spin. Energies are single points at those structures, with a free spin and the program's search for lower electronic states, in r²SCAN, r²SCAN+rVV10 and PBEsol at 570 eV, and in HSE06 and DD-PBE0 at 510 eV. (The cutoffs are smooth, and the program's warnings quote their upper ends, 10% higher.) Another method may prefer another site, spin or path than r²SCAN's. DD-PBE0 is PBE0 with 1/ε∞ of exact exchange, here 0.24. A full shell with a wide gap was tested for a magnetic state only in r²SCAN. There is no spin–orbit coupling, and no thermal or zero-point term. A cell's highest filled and lowest empty Kohn–Sham levels are given where they lie at the guest, shifted for its images, which can put them outside the gap.", "cells": "The film is modelled by 6 periodic cells, with no surface, which were chosen from 9 for a low energy and a wide gap. First the learned potential PET-MAD-S 1.6 quenched them from the melt at a median rate of about 400 K/ps, with springs to keep hot anions from pairing. r²SCAN, in an earlier build of our DFT code, then aged each by keeping whichever of over 100 local disturbances lowered it, and r²SCAN+rVV10 relaxed it to zero stress. This record uses 2 of them. Cell 2 is left out, as its film partly crystallised during the searches.", "check_against_measurements": "We found no measured energy of solution or charge level to check these against. Ten ions' bonds in silica, two silicate glasses and As₂Se₃ were a mean of 3.7% from those in X-ray absorption, and mostly too long, which missed our mark of 3%. The measured ions have compensating charges nearby, which these lack, and six are in a glass of another composition.", "known_errors": "Cells scatter by a median 0.14 eV, and in 10 trials another seed's first search moved the stablest energy by a mean of 0.15 eV (each about 6% of a typical one), and at worst by 0.65 eV. In cells four times as large, 9 energies at charge +1 moved by a mean of 0.02 eV (about 1%), 16 at +2 by 0.10 eV (2%), and 10 at higher charges by 0.25 eV (5%), and at worst by 0.53 eV. About a tenth of charged sites have a potential that is centred away from the guest, and can be further off. VASP's r²SCAN, at the same structures, differed from 21 energies of solution by a mean of 0.04 eV (1.5%). A search twice as hard found a site over 0.1 eV lower for 16 of 81 charges, and ended that much higher for 3. Real films have rarer and deeper sites, and other defects, than a few small cells do, and their density may differ.", "film_alone": {"atoms_in_a_cell": {"La": 42, "O": 63}, "density_g_per_cm3": 6.2, "r²SCAN_permittivity_at_Γ_as_a_median_of_three_cells": {"static": 26.45, "optical": 4.24}, "gap_at_Γ_eV": {"r²SCAN": 3.77, "r²SCAN+rVV10": 3.68, "PBEsol": 3.3, "HSE06": 4.79, "DD-PBE0": 5.44}}, "definitions": "An energy of solution is that of moving one atom from its own crystal (fcc Pd, relaxed in each semilocal method on a dense mesh), or from the vacuum, to the lowest site found in a cell. Any electrons go to or from the middle of that method's gap. A real contact sets another Fermi level, and each eV higher adds the charge × 1 eV, so a negative energy needn't mean that the metal dissolves. A charge is the whole cell's, and needn't be the guest's oxidation state. Its images are corrected by Kumagai and Oba's scheme. Charges from −1 to +2 were tried. A learned potential relaxed over 100 starts in a cell, in its voids and its bonds, and at each charge r²SCAN relaxed the lowest few and some others. In cell 2 r²SCAN also started from low sites found there for Sn and Zn. In cell 3 r²SCAN also started from low sites found there for Pt, Rh and Co. The guest replaces no atom, so a slow reaction with the film could end lower. A charge has values only if r²SCAN leaves no loose electron, hole or spin in the film in at least half of the cells, though the film's own bonds may take up or give a pair of electrons. A level under 0 or over the gap lies in a band. Two of the film's atoms count as bonded up to 0.33 Å over their covalent radii's sum, unless both are Si, Ge, B or P and they share two or more N, O or C neighbours. A bond is listed as broken or made only if their distance also changes by over 0.5 Å, and a metal's contacts with metals, Si or Ge aren't listed.", "stablest_charge_at_mid-gap": {"r²SCAN": "0", "r²SCAN+rVV10": "0", "PBEsol": "0", "HSE06": "0", "DD-PBE0": "0"}, "its_mean_energy_of_solution_eV": {"from_its_crystal": {"r²SCAN": 0.54, "r²SCAN+rVV10": 0.43, "PBEsol": 0.57}, "from_the_free_atom": {"r²SCAN": -3.56, "r²SCAN+rVV10": -4.01, "PBEsol": -3.87, "HSE06": -2.6, "DD-PBE0": -2.63}}, "references'_moments_μB": {"an_atom_of_its_crystal": {"r²SCAN": 0.4, "r²SCAN+rVV10": 0.4, "PBEsol": 0.2}}, "mean_charge_levels_over_the_valence_edge_eV": {"r²SCAN": {"+2/0": 1.32, "0/−1": 3.39}, "r²SCAN+rVV10": {"+2/0": 1.32, "0/−1": 3.36}, "PBEsol": {"+2/0": 1.1, "0/−1": 3.04}, "HSE06": {"+2/0": 1.97, "0/−1": 4.09}, "DD-PBE0": {"+2/0": 2.3, "0/−1": 4.43}}, "methods_agree_on": {"the_stablest_charge": true, "the_sign_from_its_crystal": true, "the_sign_from_the_free_atom": true}, "by_charge": {"−1": {"mean_from_its_crystal_eV": {"r²SCAN": 2.04, "r²SCAN+rVV10": 1.96, "PBEsol": 1.97}, "mean_from_the_free_atom_eV": {"r²SCAN": -2.06, "r²SCAN+rVV10": -2.48, "PBEsol": -2.47, "HSE06": -0.91, "DD-PBE0": -0.92}, "r²SCAN_lowest_sites": {"cell 1": {"charge_correction_in_that_eV": 0.07, "film's_bonds_changed": "none", "neighbours_Å": "O 2.00, O 2.04, La 3.06, La 3.62, La 3.86", "guest's_Bader_charge_e": -0.31, "cell's_moment_μB": 1.0, "guest's_Hirshfeld_moment_μB": 0.07}, "cell 3": {"from_its_crystal_eV": 2.13, "charge_correction_in_that_eV": 0.05, "film's_bonds_changed": {"broken": {"La–O": 2}, "made": {"La–O": 3}}, "neighbours_Å": "O 2.10, La 2.93, La 3.23, La 3.35, La 3.73", "guest's_Bader_charge_e": -0.58, "cell's_moment_μB": 1.0, "guest's_Hirshfeld_moment_μB": 0.35, "highest_filled_level": {"over_the_film's_valence_edge_eV": 2.06, "share_on_the_guest": 0.44}, "lowest_empty_level": {"over_the_film's_valence_edge_eV": 3.18, "share_on_the_guest": 0.39}, "atoms_within_3.6_Å_of_the_guest_xyz": "O 0.37 -1.09 1.76; La 2.33 1.14 -1.34; O -2.19 -1.28 -1.57; La -0.09 -2.20 -2.36; O -1.93 2.67 -0.28; O 1.62 -0.58 -2.85; La -2.44 1.07 -2.03; La 2.69 -0.92 1.88; O 1.91 2.95 0.17; La -0.94 -0.16 3.47"}}}, "0": {"mean_from_its_crystal_eV": {"r²SCAN": 0.54, "r²SCAN+rVV10": 0.43, "PBEsol": 0.57}, "mean_from_the_free_atom_eV": {"r²SCAN": -3.56, "r²SCAN+rVV10": -4.01, "PBEsol": -3.87, "HSE06": -2.6, "DD-PBE0": -2.63}, "r²SCAN_lowest_sites": {"cell 1": {"film's_bonds_changed": "none", "neighbours_Å": "O 2.00, O 2.03, La 3.11, La 3.64", "guest's_Bader_charge_e": -0.15, "cell's_moment_μB": 0, "highest_filled_level": {"over_the_film's_valence_edge_eV": 0.84, "share_on_the_guest": 0.63}}, "cell 3": {"from_its_crystal_eV": 0.74, "film's_bonds_changed": {"made": {"La–O": 1}}, "neighbours_Å": "O 2.09, O 2.13, La 3.13, La 3.68", "guest's_Bader_charge_e": -0.11, "cell's_moment_μB": 0, "highest_filled_level": {"over_the_film's_valence_edge_eV": 0.9, "share_on_the_guest": 0.66}}}}, "+1": {"mean_from_its_crystal_eV": {"r²SCAN": 1.31, "r²SCAN+rVV10": 1.16, "PBEsol": 1.47}, "mean_from_the_free_atom_eV": {"r²SCAN": -2.79, "r²SCAN+rVV10": -3.29, "PBEsol": -2.98, "HSE06": -2.0, "DD-PBE0": -2.04}, "r²SCAN_lowest_sites": {"cell 1": {"charge_correction_in_that_eV": 0.04, "film's_bonds_changed": {"broken": {"La–O": 4}, "made": {"La–O": 3}}, "neighbours_Å": "O 2.08, O 2.19, O 2.29, O 2.46, La 2.96, La 2.98, La 3.21", "guest's_Bader_charge_e": 0.41, "cell's_moment_μB": 1.0, "guest's_Hirshfeld_moment_μB": 0.64, "highest_filled_level": {"over_the_film's_valence_edge_eV": 0.96, "share_on_the_guest": 0.47}, "lowest_empty_level": {"over_the_film's_valence_edge_eV": 2.36, "share_on_the_guest": 0.59}}, "cell 3": {"from_its_crystal_eV": 1.18, "charge_correction_in_that_eV": 0.03, "film's_bonds_changed": {"made": {"La–O": 1}}, "neighbours_Å": "O 2.09, O 2.16, O 2.23, La 2.92, La 3.32", "guest's_Bader_charge_e": 0.36, "cell's_moment_μB": 1.0, "guest's_Hirshfeld_moment_μB": 0.63, "highest_filled_level": {"over_the_film's_valence_edge_eV": 0.74, "share_on_the_guest": 0.47}, "lowest_empty_level": {"over_the_film's_valence_edge_eV": 2.11, "share_on_the_guest": 0.59}, "atoms_within_3.6_Å_of_the_guest_xyz": "O -0.25 -0.84 1.89; O 0.06 1.49 -1.56; O -2.02 -0.68 -0.67; La -2.16 1.93 0.33; La 1.48 -2.74 -1.16; O 2.35 1.81 1.53; O 0.25 -1.74 -2.87; O -0.51 3.01 1.61; La 0.70 1.22 3.19; O 2.96 -1.71 0.73; La -1.87 -3.00 0.33; La 1.31 3.31 0.06"}}}}, "doubts": ["Some of these results are doubtful; see the notes after them."], "notes_on_the_results": {"doubts": ["At charge −1 in cell 1, in r²SCAN, r²SCAN+rVV10, PBEsol, HSE06 and DD-PBE0, an electron lies in the film, away from the guest."]}, "run_times": ["the guest's starting places, by geometry alone, 2 runs: 6 to 7 s each on 4 vCPUs (AMD EPYC 9755).", "relaxations with a learned potential, and not DFT, 16 runs (106 atoms): 6 to 18 s each on one shared H100.", "relaxations at each charge, in r²SCAN at the searches' cutoff, in our DFT code, 2 runs (106 atoms): 177 to 295 s each on one H100.", "single points in r²SCAN, then r²SCAN+rVV10, then PBEsol, with the search for lower states, in our DFT code, 10 runs (105 to 106 atoms): 85 to 489 s each on 8 vCPUs (AMD EPYC, AMD EPYC 9755).", "single points in HSE06, then DD-PBE0, with the search for lower states, in our DFT code, 2 runs (105 atoms): 14 to 15 s each on one H200.", "relaxations of the film with the guest taken out, in r²SCAN at the searches' cutoff, in our DFT code, 2 runs (105 atoms): 670 to 923 s each on 4 vCPUs (AMD EPYC 9755).", "single points in r²SCAN, with the search for lower states, in our DFT code (105 atoms): 183 s on 8 vCPUs (AMD EPYC 9755).", "single points in HSE06, then DD-PBE0, with the search for lower states, in our DFT code, 8 runs (106 atoms): 36 to 47 s each on one H100.", "relaxations at each charge, in r²SCAN at the searches' cutoff, in our DFT code, 4 runs (106 atoms): 1,406 to 2,331 s each on 4 vCPUs (AMD EPYC 9755).", "the free atom in r²SCAN, in our DFT code (1 atoms): 465 s on 8 vCPUs (AMD EPYC).", "the free atom in r²SCAN+rVV10, in our DFT code (1 atoms): 400 s on 8 vCPUs (AMD EPYC).", "the free atom in PBEsol, in our DFT code (1 atoms): 123 s on 8 vCPUs (AMD EPYC).", "the free atom in HSE06, in our DFT code (1 atoms): 120 s on 8 vCPUs (AMD EPYC).", "the free atom in DD-PBE0, in our DFT code (1 atoms): 157 s on 8 vCPUs (Intel Xeon).", "the guest's own crystal, relaxed in r²SCAN, in our DFT code (1 atoms): 10 s on 8 vCPUs (AMD EPYC).", "the guest's own crystal, relaxed in r²SCAN+rVV10, in our DFT code (1 atoms): 13 s on 8 vCPUs (AMD EPYC).", "the guest's own crystal, relaxed in PBEsol, in our DFT code (1 atoms): 11 s on 8 vCPUs (AMD EPYC)."]}